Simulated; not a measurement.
{"formula": "Fr2ZnF4", "space_group": "I4/mmm", "property": "orbital make-up of the electronic states", "method": {"name": "r²SCAN, with Löwdin's projections of the states", "program": "our DFT code", "known_error": "In our tests on 61 crystals, our DFT code and VASP agreed within 0.05 eV on a centre and 1 point on a share nine times in ten, but another choice of orbitals often changes a share by 10 to 60% of itself, and typically moves a centre by 0.1 eV, or by 0.3 for an early metal's d and 0.7 for a metal's p."}, "notes": ["Our DFT code projects the states on free atoms' orbitals, made orthogonal by Löwdin's method, and our own script averages over energy, so counts and shares are approximate.", "A shell's centre is the mean energy of the middle 80% of its filled states, over all its element's atoms, and its marks are the means around their 10% and 90% points. Its count includes its share of the bonds, so a formally empty shell has one too.", "What a shell has below the lowest energy that is counted, as in the 2s bands of N, O and F, is left out, so its count can be short.", "In our tests against measurement (in arXiv:1505.05245 and arXiv:2007.11150), r²SCAN put the d states of Zn and Cd 1.6 to 3.2 eV too high.", "Energies are from the valence-band top, and states are counted down to −12 eV, or −17 for Zn 3d. A shell may have gaps between its marks, so its centre is a mean and needn't be a level. Weight in a distant band can pull a mark far out, and the centre too.", "The shares of the highest filled and the lowest empty state are means over any states that are degenerate with them. Those within 0.3 eV can differ, since a flatter band nearby can outweigh that state.", "The values leave out spin–orbit coupling.", "The remaining notes are on the crystal's structure and ground state.", "Rough estimates, from structures that learned potentials relaxed, put some other structures of this formula higher, and DFT didn't calculate them.", "Nearly all the compounds of Fr from which the hull is built are copies of like elements' compounds, so a missing competing phase is likelier than usual.", "The gap of a halide in r²SCAN is typically 25 to 35% too narrow, by our tests."], "caution": "Some of these results are doubtful; see the notes after them.", "values": {"filled_shells": {"Zn 3d": {"electrons_per_atom": 10.0, "centre_eV": -3.14, "lower_mark_eV": -4.3, "upper_mark_eV": -0.9}, "F 2p": {"electrons_per_atom": 5.8, "centre_eV": -1.84, "lower_mark_eV": -4.3, "upper_mark_eV": -0.8}}, "shares_within_0.3_eV_of_the_valence_band_top_percent": {"F 2p": 64, "Zn 3d": 34, "the rest": 2}, "shares_within_0.3_eV_of_the_conduction_band_bottom_percent": {"F 2p": 4, "the rest": 96}, "shares_of_the_highest_filled_state_percent": {"F 2p": 63, "Zn 3d": 35, "the rest": 2}, "shares_of_the_lowest_empty_state_percent": {"F 2p": 3, "the rest": 97}}, "structure": {"cell": {"a": 4.323, "c": 14.956}, "sites": [["Fr", "4e", 0, 0, 0.3526], ["Zn", "2a", 0, 0, 0], ["F", "4c", 0, 0.5, 0], ["F", "4e", 0, 0, 0.1306]], "relaxed_in": "r²SCAN", "starting_structure": "a guess, made by putting other elements into another crystal's structure, with its cell estimated from like compounds, by learned potentials and a fit to DFT's volumes"}, "ground_state": {"method": "r²SCAN", "program": "our DFT code", "energy_above_hull_meV_per_atom": 0, "magnetic_order": "none"}, "notes_on_the_results": {"notes": ["The rest of the states lies in shells that aren't named, such as most elements' outer s, or in no orbital, as between the atoms. At the conduction-band bottom it is so large that the named shells are a poor description. Most metals' empty p shells aren't projected on, so their neighbours' counts and shares take in part of that weight."]}, "run_times": {"this_property": ["Our DFT code, r²SCAN single point with density of states (7 atoms, 6×6×6 k-mesh, 14×14×14 k-mesh for the density of states): 10 s on 16 vCPUs (Intel Xeon)."]}}